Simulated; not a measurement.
{"formula": "Lu2SiO5", "space_group": "P2_1/c", "property": "point defect", "of": {"defect": "P on Si's site"}, "method": {"name": "r²SCAN supercell at one k-point, searched from several starting structures in PBEsol, corrected for its size, and set against HSE06's band edges", "program": "VASP 6.6.1, with our DFT code for the band edges and the permittivity, and pydefect 0.10.1 for the correction"}, "notes": ["Charges from +1 to −1 were calculated, in a supercell of 128 atoms whose images lie 12.1 Å apart. There, at one mean-value k-point, away from Γ, VASP relaxed twelve defect structures with PBEsol, and then, with r²SCAN, the best at each charge that the defect held. A relaxation stops, often at its first step in the second functional, once it is predicted to gain under 4 meV more in the first or 8 meV in the second, and that gain is counted. One that runs out of steps may have up to 50 meV left. The size correction (after Kumagai and Oba) uses a static permittivity of 10.6 to 12.7 by axis.", "The remaining notes are on the crystal's structure and ground state.", "A real form can lie above another if it is made at high pressure or temperature. DFT can also misrank two forms, as r²SCAN puts rutile above anatase, and hcp Co above bcc.", "The gap in r²SCAN is typically 20 to 30% too narrow, by our tests."], "caution": "Some of these results are doubtful; see the notes after them.", "values": {"host_band_gap_eV": 6.35, "stable_charges": [1, -1], "transition_levels": [{"charges": "+1/-1", "above_valence_band_eV": 4.97, "below_conduction_band_eV": 1.38}], "formation_energy_with_fermi_level_at_valence_band_top_eV": {"+1": -3.4, "-1": 6.54}, "formation_energy_with_fermi_level_in_mid_gap_eV": -0.23, "growth_for_these_energies": {"favours_the_defect": "most", "chemical_potentials_from_elements_at_0_K_eV": {"P": 0.0, "Si": -1.64}, "in_equilibrium_with": ["the phases into which the crystal would decompose, in its place", "elemental P", "solid Lu₂O₃ from the Materials Project", "solid Lu₆Si₄O₁₇ (structure by analogy)", "solid LuPO₄ from the Materials Project"]}}, "structure": {"cell": {"a": 9.044, "b": 6.636, "c": 6.609, "beta": 101.55}, "sites": [["Lu", "4e", 0.0328, 0.1187, 0.2296], ["Lu", "4e", 0.3557, 0.141, 0.0082], ["Si", "4e", 0.2978, 0.5966, 0.0002], ["O", "4e", 0.1081, 0.1216, 0.925], ["O", "4e", 0.1152, 0.6455, 0.9769], ["O", "4e", 0.2884, 0.0599, 0.3023], ["O", "4e", 0.3565, 0.0632, 0.6842], ["O", "4e", 0.3993, 0.704, 0.5031]], "relaxed_in": "r²SCAN", "starting_structure": "a measured one from the Crystallography Open Database"}, "ground_state": {"method": "r²SCAN", "program": "our DFT code", "energy_above_hull_meV_per_atom": 19, "magnetic_order": "none"}, "notes_on_the_results": {"notes": ["Aligned by the mean electrostatic potential, HSE06's valence-band top lies 0.83 eV below r²SCAN's, and its conduction-band bottom 0.29 eV above r²SCAN's, whose gap is 5.22 eV with the supercell's settings. Unless it is said below, a deep level stays put while those edges move, so its depth changes by that edge's shift.", "The level (+1/−1) takes more than one electron at once (negative U), and there the charge 0 lies 0.51 eV higher with its electron self-trapped (and its self-interaction taken out).", "At a charge of +1, it has 4 O at 1.51 to 1.56 Å, where Si had 4 O at 1.61 to 1.66 Å. At a charge of −1, it has 3 O at 1.59 to 1.62 Å, where Si had 4 O at 1.61 to 1.66 Å (of which 1 O is now 2.94 Å away), and lies 1.0 Å off the site.", "These energies put the crystal 8 meV per atom above its competing phases of other formulas, which is within the functional's error, so it is taken as level with them, which narrows the chemical potentials' range or fixes them.", "These further numbers aren't settled. The distortion that traps the electron costs 2.85 eV, so that its light would peak at 2.62 eV.", "With the Fermi level at the valence-band top, the formation energy is 2.07 eV at a charge of 0. By these runs that charge is never stable.", "O₂ is taken as no richer than at 1000 K and 1 bar, and all else is at 0 K. With the Fermi level less than 3.40 eV above the valence-band top its energy is below zero, so it would form until it had pushed the Fermi level back.", "Only the nearest neighbours are listed, so longer bonds may be left out. HSE06 often makes so wide a gap too narrow, by a few tenths of an eV or, in the widest, by over 2 eV, so levels may lie further from one edge or both than is given, and one just inside the true gap may be missed. The edges' error also passes into the formation energies of charged states, and of those with a shallow or localised carrier.", "The remaining notes are on the crystal's structure and ground state.", "The crystal lies 19 meV per atom above another structure of this formula, a measured one (COD 2300211) in space group C2/c."], "on_the_method": {"known_error": "Twenty donors' levels were 0.15 eV from measured ones on average, but the seven deeper than 0.1 eV were 0.4 off and the worst 1.4; formation energies were 0.5 eV off for Schottky and Frenkel pairs, nearly all in halides, and a like calculation of neutral oxygen vacancies was 0.8 eV off."}}, "run_times": {"this_property": ["Our DFT code, r²SCAN single point (32 atoms, 24 k-points): 24 s on 4 vCPUs (AMD EPYC).", "Our DFT code, HSE06 single point with band energies (32 atoms, 18 k-points, bands at 2 k-points): 2.9 min on 16 vCPUs (AMD EPYC).", "Our DFT code, r²SCAN single point with band energies (32 atoms, 54 k-points, bands at 4 k-points): 13 s on 16 vCPUs (AMD EPYC).", "Our DFT code, r²SCAN DFPT Γ-point phonons, permittivity and Born charges with their ground state (32 atoms, 24 k-points, further k-points of its own for the field's response): 2.2 min on 16 vCPUs (AMD EPYC).", "pydefect, finite-size charge corrections, 17 runs: 2 to 6 s each on 4 vCPUs, summing to 51 s.", "Its runs, timed or not, include those on the perfect crystal, and any on an element, but not those behind its hull of competing phases."]}}